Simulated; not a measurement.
{"formula": "Ba2CuF6", "space_group": "Cmce", "property": "relaxed structure and formation energy", "method": {"name": "r²SCAN", "program": "dft", "known_error": "On oxides and halides in our tests, it missed measured formation enthalpies by 0.07 eV per atom and volumes by 1% on average. Its competing phases and elements may have used any of our builds. Put on one zero, their energies agreed within 0.13 meV per atom in nine of ten, but about one magnetic run in fifty ended in another state."}, "notes": ["A learned potential took the relaxation's first steps, and DFT finished it. No distortion of lower symmetry was looked for, except any that an order of spins or orbitals brings, so the crystal may be unstable against one.", "The hull is built from a list of measured and predicted phases of these elements, in the same method. Most of those were relaxed by a learned potential and then loosely by DFT, which in a few left the potential's cell as it was.", "In our tests the cohesive energies of 22 transition metals missed by 0.4 eV per atom on average, and a compound carries its elements' errors in proportion.", "A label such as F1 counts that element's sites, in the structure's order.", "The formation energy is relative to bcc Ba, fcc Cu and F₂ molecules.", "r²SCAN can choose the wrong magnetic order, or give one to a crystal that really has none."], "caution": "Some of these results are doubtful; see the notes after them.", "values": {"formation_energy_eV_per_atom": -3.434, "energy_above_hull_meV_per_atom": 0, "cohesive_energy_eV_per_atom": 4.91, "band_gap_eV": 1.65, "gap_is_direct": false, "least_direct_gap_eV": 1.67, "density_g_per_cm3": 5.51, "volume_Å3_per_atom": 15.15, "magnetic_order": "ferromagnetic", "kind_of_order_is_decided_in_this_method": false, "net_moment_μB_per_formula_unit": 1.0, "dimensions_of_bonding": 3, "is_polar": false, "nearest_neighbours_Å": {"Cu–F": 1.88, "Ba–F": 2.6}, "neighbours": {"Ba": "10 F at 2.60 to 3.00 Å [2 more F at 3.49 Å]", "Cu": "6 F (2 at 1.88, 2 at 1.94 and 2 at 2.33 Å) [CuF₆ octahedron, uneven bonds]", "F1": "1 Cu at 1.88 Å and 4 Ba (2 at 2.96 and 2 at 3.00 Å)", "F2": "4 Ba (2 at 2.60 and 2 at 2.62 Å)", "F3": "2 Cu at 1.94 and 2.33 Å (154° apart) and 2 Ba at 2.86 Å"}, "shortest_distances_of_other_pairs_Å": {"Ba–Cu": 3.76}, "lowest_mixture_of_other_formulas": [{"formula": "BaCuF4", "space_group": "Cmc2_1", "share_of_atoms": 0.667, "formation_energy_eV_per_atom": -3.038, "structure_is_from": "the Materials Project"}, {"formula": "BaF2", "space_group": "Fm-3m", "share_of_atoms": 0.333, "formation_energy_eV_per_atom": -4.183, "structure_is_from": "the Materials Project"}], "energy_above_that_mixture_meV_per_atom": -15}, "measured": ["Measured at an unlisted temperature: a = 15.792 Å, b = 5.915 Å and c = 5.814 Å (Zeitschrift für Naturforschung B 32, 476, 1977; COD 7221242). The relaxed volume is 0.4% larger. In the measured cell, the relaxed fractional coordinates put the farthest atom 0.40 Å from its measured place.", "Measured: volume 15.09 Å³/atom (diffraction)."], "structure": {"cell": {"a": 15.785, "b": 5.831, "c": 5.925}, "sites": [["Ba", "8d", 0.35, 0, 0], ["Cu", "4a", 0, 0, 0], ["F", "8d", 0.1188, 0, 0], ["F", "8e", 0.25, 0.248, 0.25], ["F", "8f", 0, 0.2843, 0.1687]], "relaxed_in": "r²SCAN", "before_relaxation": {"source": "a measured one from the Crystallography Open Database", "space_group": "Cmce", "cell": {"a": 15.792, "b": 5.915, "c": 5.814}, "sites": [["Ba", "8d", 0.3492, 0, 0], ["Cu", "4a", 0, 0, 0], ["F", "8d", 0.1168, 0, 0], ["F", "8e", 0.25, 0.2498, 0.25], ["F", "8f", 0, 0.2371, 0.2189]]}}, "notes_on_the_results": {"notes": ["The crystal's relaxation moved far from the starting structure.", "Through its 10 F, Ba shares faces with 4 Ba, edges with 5 Ba and 4 Cu, and corners with 4 Ba. Through its 6 F, Cu shares edges with 8 Ba, and corners with 4 Cu (Cu–F–Cu 154°).", "Another structure of this formula, one from the Materials Project in space group I4/mmm, lies 13 meV per atom above the crystal.", "The magnetic order is undecided, since the lowest states are too close to rank with confidence.", "The band gap is indirect, from Γ to a point near k = (1, 0, 0.3). Both edges of the gap belong to the minority spin. The least direct gap within one spin lies at a point near k = (1, 0, 0.2). Here k is in the reciprocal axes of the conventional cell.", "Without a U, the gap in r²SCAN of a compound with moments on an open d shell can be several times too narrow."]}, "run_times": {"relaxation_and_ground_state": ["r²SCAN single point, 9 runs: from 7 s (18 atoms, 36 k-points, light settings) to 21 s (36 atoms, 18 k-points, spin-polarised, light settings) on 4 vCPUs (AMD EPYC), summing to 2.2 min.", "r²SCAN single point, 7 runs (spin-polarised): from 10 s (36 atoms, 18 k-points, light settings) to 24 s (36 atoms, 80 k-points) on 16 vCPUs (AMD EPYC), summing to 1.8 min.", "r²SCAN relaxation (18 atoms, 72 k-points, spin-polarised, 9 steps): 18 s on 16 vCPUs (AMD EPYC).", "r²SCAN single point with band energies, 2 runs (18 atoms, 160 k-points, spin-polarised): 13 s (bands at 26 k-points) and 18 s (bands at 64 k-points) on 16 vCPUs (AMD EPYC).", "Together these used 51 vCPU-minutes."]}}